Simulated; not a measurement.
{"formula": "AgCl", "space_group": "Fm-3m", "property": "Bader charges", "method": {"name": "r²SCAN, with Bader's analysis of the density", "program": "our DFT code", "known_error": "In our tests on over 100 crystals, our DFT code's and VASP's mean charges of an element differed by 0.01 e in the median, and by about 0.3 e at most, in perchlorates, where our DFT code's match a calculation with all the electrons."}, "notes": ["A Bader charge is not an oxidation state: in a salt it's usually smaller, and in an alloy it also counts how the atoms share the space.", "Our own script averages the atoms' charges, and gives any maximum of the density on a bond between two like atoms of a non-metal or metalloid to those atoms.", "The remaining notes are on the crystal's structure and ground state.", "r²SCAN puts Cu's and Ag's filled d levels too high, so such a compound's gap is typically 1 to 2 eV too narrow, and can close."], "caution": "The crystal's structure or ground state is in some doubt; see the notes after the results.", "structure": {"cell": {"a": 5.545}, "sites": [["Ag", "4a", 0, 0, 0], ["Cl", "4b", 0.5, 0.5, 0.5]], "relaxed_in": "r²SCAN", "starting_structure": "a calculated one from the Materials Project"}, "values": {"mean_charges_e": {"Ag": 0.62, "Cl": -0.62}, "mean_basin_volumes_Å3": {"Ag": 19.2, "Cl": 23.5}}, "ground_state": {"method": "r²SCAN", "program": "our DFT code", "energy_above_hull_meV_per_atom": 0, "magnetic_order": "none"}, "notes_on_the_results": {"notes": ["The remaining notes are on the crystal's structure and ground state.", "The crystal's relaxation began in space group P2_1/m with 4 atoms in the primitive cell, and ended within 0.03 Å of the higher symmetry of space group Fm-3m.", "Only estimates put some other structures of this formula higher, so one may still be lower. They rest partly on a stored DFT result in VASP's r²SCAN+rVV10, shifted by a fit to the scale of our DFT code's r²SCAN, and partly on structures that a learned potential relaxed, and DFT didn't."]}, "run_times": {"this_property": ["Our DFT code, r²SCAN single point with Bader charges (2 atoms, 1,024 k-points): 3 s on 4 vCPUs (Intel Xeon)."]}}